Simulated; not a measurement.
{"formula": "TlNbOCl4", "space_group": "C2", "property": "spin–orbit splittings at the band edges", "method": {"name": "r²SCAN with spin–orbit coupling", "program": "dft", "known_error": "In our tests on 11 semiconductors with no atom heavier than tellurium, r²SCAN's split-off energies were typically 5% under the measured ones (in Carrier and Wei, arXiv:cond-mat/0403409), while its gaps are usually too narrow, and its spin splittings have had only one test against measurement (Sakano et al., arXiv:1205.3005)."}, "notes": ["The bands, and so the gap, were made self-consistent with spin–orbit coupling, with no atom moved.", "Coordinates of k are in the reciprocal axes of the conventional cell.", "The remaining notes are on the crystal's structure and ground state.", "The gap of a halide in r²SCAN+rVV10 is typically 25 to 35% too narrow, by our tests."], "values": {"r²SCAN_gap_without_the_coupling_eV": 2.01, "r²SCAN_gap_with_the_coupling_eV": 1.98, "valence_top_at": "zone-boundary point k = (0, 0, 0.5)", "conduction_bottom_at": "near k = (0.16, 0.51, 0.02)", "valence_spin_splitting_meV": 0, "valence_spin_splitting_coefficient_α_eV_Å": "under 0.05", "conduction_spin_splitting_meV": 3, "conduction_spin_splitting_coefficient_α_eV_Å": 0.08}, "structure": {"cell": {"a": 12.038, "b": 3.981, "c": 7.342, "beta": 108.69}, "sites": [["Tl", "2a", 0, 0, 0], ["Nb", "2b", 0, 0.4477, 0.5], ["O", "2b", 0, 0.0052, 0.5], ["Cl", "4c", 0.1428, 0.5146, 0.3397], ["Cl", "4c", 0.1498, 0.5144, 0.8059]], "relaxed_in": "r²SCAN+rVV10", "starting_structure": "a calculated one from the Open Quantum Materials Database"}, "ground_state": {"method": "r²SCAN+rVV10", "program": "dft", "energy_above_hull_meV_per_atom": 0, "magnetic_order": "none"}, "notes_on_the_results": {"notes": ["Without the coupling, neither edge is a threefold level that lies clear of the other bands, so no split-off energy is given.", "Spins at the valence edge: the band's two branches lie within 1 meV of each other. Near the zone-boundary point k = (0, 0, 0.5) they have no splitting that is linear in k, or one with a coefficient under 0.05 eV Å. The fit gives about 0.017, which is too small to be resolved here.", "Spins at the conduction edge: the band's two branches lie 3.1 meV apart. The edge lies 0.185 Å⁻¹ from the zone-boundary point k = (0.5, 0.5, 0), where time reversal makes them meet, and under 1 meV lower than the band there. Near that point they part by 2αk, with a linear coefficient α of 0.08 eV Å along [0 0 1] and next to nothing across it. The edge was found in a direction in which α is under 0.05 eV Å. The spins keep mostly to one axis, roughly along [2 0 1]. Their component along it makes up 100% of their squared length, with each direction of k weighted by its splitting squared. Rashba's pattern makes up 52% of the spins' squared length, with the same weights."]}, "run_times": {"this_property": ["r²SCAN single point, 2 runs (7 atoms): 12 s (60 k-points) and 28 s (240 k-points) on 4 vCPUs (Intel Xeon).", "r²SCAN single point with band energies, 2 runs (7 atoms, 60 k-points): 18 s (bands at 38 k-points) and 34 s (bands at 138 k-points) on 4 vCPUs (Intel Xeon).", "r²SCAN+SOC single point with band energies (7 atoms, 60 k-points, with a search for the band edges over many further k-points): 28 s on 16 vCPUs (Intel Xeon).", "Together these used 14 vCPU-minutes."]}}